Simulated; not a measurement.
{"formula": "In2Se3", "space_group": "Cc", "property": "point defect", "of": {"defect": "Fe on In's site", "site": ["In", "4a", 0.0281, 0.2558, 0.5036]}, "method": {"name": "HSE06 supercell at one k-point, with the atoms held where r²SCAN+rVV10 left them after a search in PBEsol, and corrected for its size", "program": "VASP 6.6.1, with our DFT code for the band gap and the permittivities, and pydefect 0.10.1 for the correction", "known_error": "Twelve levels of V to Ni in five semiconductors, none an oxide or halide, lay 0.2 eV too near the valence band on average and up to 0.75."}, "notes": ["Charges from +3 to −3 were calculated, in a supercell of 50 atoms whose images lie 11.6 Å apart. There, at one mean-value k-point, away from Γ, VASP relaxed 38 defect structures with PBEsol, and then, with r²SCAN+rVV10, the best at each charge that the defect held. A relaxation stops, often at its first step in the second functional, once it is predicted to gain under 4 meV more in the first or 8 meV in the second, and that gain is counted. One that runs out of steps may have up to 50 meV left. The size correction (after Kumagai and Oba) uses a static permittivity of 9.7 to 13.5 by axis. Of two sites it is on the one that is lowest at a charge of −1, by 0.05 eV in PBEsol. Its other charges were started only there, and on another site its levels may differ.", "VASP then ran HSE06 on four of the defect's structures and on the perfect cell, with the atoms held. Those are the states that were stable in r²SCAN or might become so, with any other spin that lay lowest in PBEsol but that neither of the two could hold, and the hybrid hasn't tested any other charge. The valence-band top is the perfect cell's highest level, moved by r²SCAN's step from its k-point to the true top, and the gap of 1.5 eV is HSE06's by our DFT code.", "Where Fe has a partly filled d or f shell, its levels are less sure, since its structures and spins come from semilocal functionals, and a hybrid too can misplace such a shell.", "Only the nearest neighbours are listed, so longer bonds may be left out."], "caution": "The crystal's structure or ground state is in some doubt; see the notes after the results.", "structure": {"cell": {"a": 7.093, "b": 12.275, "c": 7.077, "beta": 109.23}, "sites": [["In", "4a", 0, 0.0847, 0], ["In", "4a", 0.0281, 0.2558, 0.5036], ["Se", "4a", 0.1249, 0.4243, 0.3517], ["Se", "4a", 0.138, 0.2669, 0.8956], ["Se", "4a", 0.1781, 0.0801, 0.3912]], "relaxed_in": "r²SCAN+rVV10", "starting_structure": "a calculated one from the Alexandria database"}, "values": {"host_band_gap_eV": 1.48, "stable_charges": [0, -1], "transition_levels": [{"charges": "0/-1", "above_valence_band_eV": 0.79, "below_conduction_band_eV": 0.69}]}, "ground_state": {"method": "r²SCAN+rVV10", "program": "our DFT code", "energy_above_hull_meV_per_atom": 9, "magnetic_order": "none"}, "repeats": [{"of": "the study of a defect in HSE06", "report": ["Our DFT code repeated one HSE06 run for each charge that counts, on the structure that was picked from VASP's runs, with its own PAW files. Counting from the valence-band top, it has (0/−1) at 0.83 eV (0.79 eV). VASP's values are in brackets. The gap, the step from the supercell's k-point to the true valence-band top and the permittivity weren't repeated. Our DFT code's orbitals weren't examined, so VASP's runs decide which states count.", "VASP finds no donor level, and the states that our DFT code repeated give none."], "run_times": {"this_calculation": ["Our DFT code, HSE06 single point, 4 runs (50 atoms, 1 k-point): from 2.0 min to 5.5 min (spin-polarised) on 16 vCPUs (Intel Xeon), summing to 17 min.", "pydefect, finite-size charge corrections, 2 runs: 2 s each on 4 vCPUs (Intel Xeon).", "Our DFT code, r²SCAN+rVV10 single point with band energies (10 atoms, 4×4×4 k-mesh, bands at 26 k-points): 40 s on 4 vCPUs (Intel Xeon).", "Together these used 4.5 vCPU-hours."]}}], "notes_on_the_results": {"notes": ["As the Fermi level rises through the gap, the defect's charge goes from 0 to −1. (0/−1) lies 0.79 eV above the valence-band top and 0.69 eV below the conduction-band bottom. No positive state was found to be stable in the gap (though the crossing (+1/0) lies only 0.25 eV inside the valence band).", "Counting from the valence-band top, the study from r²SCAN+rVV10's energies, in the same gap, has (0/−1) at 1.08 eV.", "At a charge of −1, with four unpaired electrons and 95% of the atoms' spin on one Fe, it has 4 Se at 2.36 to 2.45 Å, where In had 4 Se at 2.53 to 2.64 Å. At a charge of 0, with five unpaired electrons and 85% of the atoms' spin on one Fe, it has 4 Se at 2.32 to 2.44 Å, where In had 4 Se at 2.53 to 2.64 Å.", "In HSE06 some of the charge is in a band at a charge of −3, so that state is left out.", "The remaining notes are on the crystal's structure and ground state.", "The crystal lies 9 meV per atom above another structure of this formula, one built by analogy with a form of In₂S₃, in space group I4_1/amd.", "At its size, the gap in r²SCAN+rVV10 is typically 20 to 40% too narrow, by our tests, and can be under half the real one."]}, "run_times": {"this_property": ["Our DFT code, r²SCAN single point, 2 runs (10 atoms): 14 s (36 k-points) and 36 s (135 k-points) on 4 vCPUs (AMD EPYC).", "Our DFT code, r²SCAN single point with band energies, 2 runs (10 atoms, 36 k-points): 15 s (bands at 5 k-points) and 38 s (bands at 64 k-points) on 4 vCPUs (AMD EPYC).", "Our DFT code, HSE06 single point (10 atoms, 4×4×4 k-mesh): 2.8 min on 16 vCPUs (AMD EPYC).", "Our DFT code, r²SCAN single point with band energies (10 atoms, 4×4×4 k-mesh, bands at 4 k-points): 24 s on 4 vCPUs (AMD EPYC).", "Our DFT code, r²SCAN DFPT Γ-point phonons, permittivity and Born charges with their ground state (10 atoms, 100 k-points, further k-points of its own for the field's response): 2.2 min on 16 vCPUs (AMD EPYC).", "pydefect, finite-size charge corrections, 48 runs: 1 to 3 s each on 4 vCPUs, summing to 1.7 min.", "Its runs, timed or not, include those on the perfect crystal, and the semilocal search for the defect's structures."]}}